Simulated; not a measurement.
{"formula": "Cs4CuSb2Br12", "space_group": "C2/m", "property": "relaxed structure and formation energy", "method": {"name": "r²SCAN+U+rVV10 (U = 3 eV on Cu)", "program": "dft", "known_error": "On oxides, oxysalts and halides of mono- and divalent Cu in our tests, each left out of the fit of its elements' energies, it missed measured formation enthalpies by 0.02 eV per atom on average. Its competing phases and elements may have used any of our builds. Put on one zero, their energies agreed within 0.13 meV per atom in nine of ten, but about one magnetic run in fifty ended in another state."}, "notes": ["A learned potential took the relaxation's first steps, and DFT finished it. No distortion of lower symmetry was looked for, except any that an order of spins or orbitals brings, so the crystal may be unstable against one.", "The values with spin–orbit coupling rest on a further run, with no atom moved. All the others leave it out.", "The hull is built from a list of measured and predicted phases of these elements, in the same method. Most of those were relaxed by a learned potential and then loosely by DFT, which in a few left the potential's cell as it was.", "The energies of the metals with a U, and of O₂, F₂ and Cl₂, each have a shift that is fitted to measured formation enthalpies.", "The states at the Fermi level are averaged over about 0.1 eV.", "A label such as Cs1 counts that element's sites, in the structure's order.", "Our list of phases has no other structure of this formula, so none was compared."], "caution": "Some of these results are doubtful; see the notes after them.", "values": {"formation_energy_eV_per_atom": -1.298, "energy_above_hull_meV_per_atom": 0, "band_gap_eV": 0.0, "states_at_fermi_level_per_eV_per_atom": 0.15, "unenhanced_sommerfeld_coefficient_mJ_per_K2_per_mol_of_atoms": 0.34, "density_g_per_cm3": 4.65, "volume_Å3_per_atom": 33.76, "magnetic_order": "none", "formation_energy_with_spin_orbit_eV_per_atom": -1.293, "band_gap_with_spin_orbit_eV": 0.0, "states_at_fermi_level_with_spin_orbit_per_eV_per_atom": 0.15, "dimensions_of_bonding": 3, "is_polar": false, "nearest_neighbours_Å": {"Cu–Br": 2.51, "Sb–Br": 2.64, "Cs–Br": 3.77}, "neighbours": {"Cs1 and Cs2": "12 Br at 3.77 to 3.89 Å [CsBr₁₂ cuboctahedron]", "Cu": "6 Br (4 at 2.51 and 2 at 2.81 Å) [CuBr₆ octahedron, uneven bonds]", "Sb": "6 Br at 2.64 to 2.89 Å [SbBr₆ octahedron]", "Br1 and Br3": "1 Sb at 2.81 to 2.89 Å, 1 Cu at 2.51 to 2.81 Å (Sb–Br–Cu 179°) and 4 Cs at 3.77 to 3.88 Å", "Br2 and Br4": "1 Sb at 2.64 to 2.71 Å and 4 Cs at 3.80 to 3.89 Å"}, "lowest_mixture_of_other_formulas": [{"formula": "Cs2SbBr6", "space_group": "Fm-3m", "share_of_atoms": 0.474, "formation_energy_eV_per_atom": -1.326, "structure_is_from": "the Materials Project"}, {"formula": "Cs3Sb2Br9", "space_group": "P-3m1", "share_of_atoms": 0.368, "formation_energy_eV_per_atom": -1.349, "structure_is_from": "the Materials Project"}, {"formula": "CsCu2Br3", "space_group": "Cmcm", "share_of_atoms": 0.158, "formation_energy_eV_per_atom": -1.062, "structure_is_from": "the Materials Project"}], "energy_above_that_mixture_meV_per_atom": -6}, "structure": {"cell": {"a": 13.467, "b": 7.597, "c": 13.454, "beta": 111.24}, "sites": [["Cs", "4i", 0.1231, 0, 0.3728], ["Cs", "4i", 0.3737, 0, 0.1232], ["Cu", "2a", 0, 0, 0], ["Sb", "4i", 0.2502, 0, 0.7449], ["Br", "4i", 0.1262, 0, 0.8735], ["Br", "4i", 0.3741, 0, 0.6249], ["Br", "8j", 0.116, 0.2347, 0.1169], ["Br", "8j", 0.1274, 0.2494, 0.625]], "relaxed_in": "r²SCAN+U+rVV10 (U = 3 eV on Cu)", "before_relaxation": {"source": "a guess, made by putting other elements into another crystal's structure, and relaxing or resizing it with learned potentials", "space_group": "C2/m", "cell": {"a": 13.704, "b": 7.675, "c": 13.687, "beta": 111.74}, "sites": [["Cs", "4i", 0.1219, 0, 0.3719], ["Cs", "4i", 0.3731, 0, 0.1215], ["Cu", "2a", 0, 0, 0], ["Sb", "4i", 0.2497, 0, 0.7462], ["Br", "4i", 0.1254, 0, 0.8726], ["Br", "4i", 0.3728, 0, 0.629], ["Br", "8j", 0.1149, 0.2318, 0.1153], ["Br", "8j", 0.1295, 0.2459, 0.6257]]}}, "notes_on_the_results": {"notes": ["Through its 6 Br, Cu shares corners with 6 Sb. Through its 6 Br, Sb shares corners with 3 Cu. That count leaves out Cs.", "The formation energy is relative to bcc Cs, Cu's fitted energy, rhombohedral Sb and solid Br₂.", "The relaxed crystal is itself among the listed phases, one built by analogy with a form of Cs₄CuSb₂Cl₁₂.", "No lower state came from starting with parallel spins.", "Occupations of the d shells' natural orbitals, out of 1 for each spin, with U = 3 eV on Cu: Cu, 1.00 × 3, 0.98, 0.91 in both spins.", "Its Fermi level lies about 0.3 eV below a gap of about 1.7 eV, with 1 hole between them for every 19 atoms.", "The crystal comes out as a metal with its U, which suits insulators: a U favours moments, and an order of charges or orbitals that would open a gap can be missed."]}, "run_times": {"relaxation_and_ground_state": ["The learned potential PET-MAD, first guess at the structure, which DFT may not use (19 atoms): 13 s on 4 vCPUs (AMD EPYC).", "r²SCAN+U+rVV10 single point, 5 runs (19 atoms): from 13 s (64 k-points, light settings) to 42 s (160 k-points) on 16 vCPUs (Intel Xeon), summing to 2.0 min.", "r²SCAN+U+rVV10 relaxation, 2 runs (19 atoms, 64 k-points, spin-polarised, 8 steps): 86 s to 2.1 min each on 16 vCPUs (Intel Xeon).", "r²SCAN+U+rVV10 single point with band energies (19 atoms, 160 k-points, bands at 140 k-points): 66 s on 16 vCPUs (Intel Xeon).", "r²SCAN+U+rVV10 single point with density of states (19 atoms, 32 k-points, 256-point k-mesh for the density of states): 15 s on 16 vCPUs (AMD EPYC).", "r²SCAN+U+rVV10+SOC single point with density of states (19 atoms, 32 k-points, 256-point k-mesh for the density of states): 76 s on 16 vCPUs (Intel Xeon).", "Together these used 2.2 vCPU-hours."]}}